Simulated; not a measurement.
{"formula": "Na2SrV3O9", "space_group": "P2_1/c", "property": "band gap", "method": {"name": "HSE06, without phonons or spin–orbit coupling", "program": "dft", "known_error": "In our tests on seven magnetic oxides of Ti or V, HSE06's gap was 0.9 to 2.2 eV wider than the measured one."}, "notes": ["Whether the gap is direct is judged in the zone of the magnetic cell, which is twice as large as the crystal's primitive cell and folds its bands.", "Excitations within a partly filled d shell can absorb light far below this gap.", "The remaining notes are on the crystal's structure and ground state.", "r²SCAN+U can choose the wrong magnetic order, or give one to a crystal that really has none.", "A U can give moments to a compound with one d electron that really has none, as it does the metal SrVO₃, and VO₂, whose ions really pair."], "values": {"band_gap_eV": 3.47, "gap_type": "indirect, but nearly direct", "least_direct_gap_eV": 3.49, "sizes_of_the_largest_moments_within_atomic_spheres_μB": {"V": 0.69}}, "structure": {"cell": {"a": 5.406, "b": 14.864, "c": 10.11, "beta": 97.79}, "sites": [["Na", "4e", 0.2358, 0.2081, 0.03], ["Na", "4e", 0.2486, 0.5659, 0.478], ["Sr", "4e", 0.2592, 0.6138, 0.0295], ["V", "4e", 0.2078, 0.0488, 0.2948], ["V", "4e", 0.2117, 0.7378, 0.7542], ["V", "4e", 0.294, 0.0993, 0.7169], ["O", "4e", 0.0327, 0.0148, 0.6467], ["O", "4e", 0.0368, 0.1918, 0.6718], ["O", "4e", 0.1747, 0.0609, 0.1296], ["O", "4e", 0.188, 0.7174, 0.59], ["O", "4e", 0.2488, 0.1428, 0.3875], ["O", "4e", 0.2471, 0.6515, 0.2765], ["O", "4e", 0.3472, 0.089, 0.8781], ["O", "4e", 0.4784, 0.5138, 0.8503], ["O", "4e", 0.4805, 0.6883, 0.8407]], "relaxed_in": "r²SCAN+U (U = 1 eV on V)", "starting_structure": "a measured one from the Crystallography Open Database"}, "ground_state": {"method": "r²SCAN+U", "program": "dft", "energy_above_hull_meV_per_atom": 0, "band_gap_eV": 2.06, "magnetic_order": "antiferromagnetic"}, "run_times": {"this_property": ["HSE06 single point with band energies (120 atoms, 4 k-points, bands at 2 k-points, spin-polarised): 3.4 min on 32 vCPUs (AMD EPYC)."]}}